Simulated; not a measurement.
{"formula": "Mg3V2O8", "space_group": "R-3m", "property": "point defect", "of": {"defect": "Cl on O's site", "site": ["O", "18h", 0.154, 0.846, 0.5824]}, "method": {"name": "r²SCAN supercell at one k-point, searched from several starting structures in PBEsol, relaxed in VASP, given its energies by single points in our DFT code, corrected for its size, and set against HSE06's band edges", "program": "VASP 6.6.1 for the supercells' structures, with our DFT code for their energies, our DFT code for the band edges and the permittivity, and pydefect 0.10.1 for the correction", "known_error": "Twenty donors' levels were 0.15 eV from measured ones on average, but the seven deeper than 0.1 eV were 0.4 off and the worst 1.4; formation energies were 0.5 eV off for Schottky and Frenkel pairs, nearly all in halides, and a like calculation of neutral oxygen vacancies was 0.8 eV off. All those tests but the oxygen vacancies' had VASP's energies for the supercells, and not our DFT code's. The cells weren't relaxed again in our DFT code, which would usually change the energies only slightly. A capture's relaxation and emission peak are more sensitive to that."}, "notes": ["Only the nearest neighbours are listed, so longer bonds may be left out. In such a compound of V, HSE06's gap may be too wide as well as too narrow, and the levels' depths err with it. The edges' error also passes into the formation energies of charged states, and of those with a shallow or localised carrier.", "The remaining notes are on the crystal's structure and ground state.", "In our tests on thirteen oxides of pentavalent V, the gap in r²SCAN was from 13% narrower than the measured one to 30% wider, and more often wider."], "caution": "The crystal's structure or ground state is in some doubt; see the notes after the results.", "values": {"host_band_gap_eV": 4.98, "stable_charges": [1, 0], "transition_levels": [{"charges": "+1/0", "above_valence_band_eV": 2.93, "below_conduction_band_eV": 2.04}], "formation_energy_with_fermi_level_at_valence_band_top_eV": {"+1": -1.26, "0": 1.67, "-1": 6.85}, "formation_energy_with_fermi_level_in_mid_gap_eV": 1.23, "growth_for_these_energies": {"favours_the_defect": "most", "chemical_potentials_from_elements_at_0_K_eV": {"Cl": -1.45, "O": -2.46}, "in_equilibrium_with": ["solid MgCl₂ from the Materials Project", "solid MgVO₃ from the Materials Project"]}, "unpaired_electrons": {"+1": 0, "0": 1}, "capture_of_a_carrier": {"charge_before": 0, "captures": "hole", "zero_phonon_line_eV": 2.93, "relaxation_energy_eV": 1.03, "mean_phonon_energy_meV": 73, "huang_rhys_factor": 14.2, "classical_barrier_to_nonradiative_capture_eV": 0.88, "emission_peak_if_radiative_eV": 1.91, "emission_width_at_300_K_eV": 0.68}}, "structure": {"cell": {"a": 5.992, "c": 13.728}, "sites": [["Mg", "9d", 0.5, 0, 0.5], ["V", "6c", 0, 0, 0.3759], ["O", "6c", 0, 0, 0.2445], ["O", "18h", 0.154, 0.846, 0.5824]], "relaxed_in": "r²SCAN", "starting_structure": "a calculated one from the Materials Project"}, "ground_state": {"method": "r²SCAN", "program": "our DFT code", "energy_above_hull_meV_per_atom": 19, "magnetic_order": "none"}, "notes_on_the_results": {"notes": ["Charges from +1 to −1 were calculated, in a supercell of 78 atoms whose images lie 9.8 Å apart. There, at one mean-value k-point, away from Γ, VASP relaxed ten defect structures with PBEsol, and then, with r²SCAN, the best at each charge that the defect held. A relaxation stops, often at its first step in the second functional, once it is predicted to gain under 4 meV more in the first or 8 meV in the second, and that gain is counted. One that runs out of steps may have up to 50 meV left. The size correction (after Kumagai and Oba) uses a static permittivity of 8.4 to 9.3 by axis. Of two sites it is on the one that is lowest at a charge of +1, by 0.99 eV in PBEsol. Its other charges were started only there, and on another site its levels may differ.", "Aligned by the mean electrostatic potential, HSE06's valence-band top lies 0.74 eV below r²SCAN's, and its conduction-band bottom 0.54 eV above r²SCAN's, whose gap is 3.69 eV with the supercell's settings. Unless it is said below, a deep level stays put while those edges move, so its depth changes by that edge's shift.", "The formation energies and levels are from single points in our DFT code with r²SCAN, at the same k-point, on the structures that VASP relaxed: the perfect cell's and the defect's at charges of +1, 0 and −1. The elements' energies are our DFT code's too, as the chemical potentials are. The structures, the spins, the orbitals that decide which states count and the relaxation that follows a capture are VASP's. So are r²SCAN's own gap and band edges above, and the energy by which the perfect crystal traps a carrier, which therefore compares only roughly with the energies here.", "No negative state was found to be stable in the gap (though the crossing (0/−1) lies only 0.20 eV inside the conduction band).", "At a charge of +1, it has 1 V at 2.16 Å and 2 Mg at 2.47 Å, where O had 1 V at 1.70 Å and 2 Mg at 2.13 Å, and lies 0.4 Å off the site. At a charge of 0, with one unpaired electron and 87% of the atoms' spin on one V, it has 1 V at 2.27 Å, 2 Mg at 2.41 Å and 2 O at 2.77 Å, where O had 1 V at 1.70 Å, 2 Mg at 2.13 Å and 2 O at 2.97 Å, and lies 0.4 Å off the site.", "At a charge of 0 the defect can capture a hole from the valence-band top, which frees 2.93 eV. The atoms then move, by 1.8 amu^½ Å in mass-weighted distance, and give 1.03 eV to phonons, so the emission peaks at 1.91 eV. Of that relaxation, 0.32 eV is the correction for the cell's size, mostly for the ions' polarisation beyond it. The motion and its forces are only those within the cell. By the forces that set off that motion, the phonons' mean energy is 73 meV, and so the Huang–Rhys factor is 14. That makes the band 0.64 eV wide at half its height in the cold, and 0.68 eV at 300 K. The two states' parabolas cross 0.88 eV up, which is the classical barrier to capture without light. Any error in HSE06's gap passes into these energies. Stiff modes rule the phonons' mean energy, so the Huang–Rhys factor is a lower bound. The hole is taken from its band's edge, though by this method it first traps itself in this crystal, by 0.52 eV, which would lower the zero-phonon line by as much. In our tests in GaN, this method's emission peaks were 0.15 to 0.9 eV too low.", "Cl₂ and O₂ are taken as no richer than at 1000 K and 1 bar, and all else is at 0 K. With the Fermi level less than 1.26 eV above the valence-band top its energy is below zero, so it would form until it had pushed the Fermi level back. The supercell's shape and volume were held, and the strain around this Cl reaches its images, so the formation energies may be too high or too low.", "The remaining notes are on the crystal's structure and ground state.", "The crystal lies 19 meV per atom above another structure of this formula, one from the Materials Project in space group Cmce."]}, "run_times": {"this_property": ["Our DFT code, r²SCAN single point (13 atoms, 4×4×4 k-mesh): 5 s on 4 vCPUs (AMD EPYC).", "Our DFT code, HSE06 single point with band energies (13 atoms, 50 k-points, bands at 4 k-points): 32 s on 16 vCPUs (AMD EPYC).", "Our DFT code, r²SCAN single point with band energies (13 atoms, 5×5×5 k-mesh, bands at 4 k-points): 6 s on 4 vCPUs (AMD EPYC).", "Our DFT code, r²SCAN DFPT Γ-point phonons, permittivity and Born charges with their ground state (13 atoms, 4×4×4 k-mesh, further k-points of its own for the field's response): 18 s on 16 vCPUs (AMD EPYC).", "pydefect, finite-size charge corrections, 12 runs: 2 to 3 s each on 4 vCPUs, summing to 26 s.", "Our DFT code, r²SCAN single point, 4 runs (78 atoms, 1 k-point): from 12 s to 29 s (spin-polarised) on 4 vCPUs (Intel Xeon), summing to 79 s.", "Its runs, timed or not, include those on the perfect crystal, and any on an element, but not those behind its hull of competing phases."]}}